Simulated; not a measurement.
{"formula": "CdZn7Se8", "space_group": "F-43m", "property": "point defect", "of": {"defect": "Li on Zn's site", "site": ["Zn", "4b", 0.5, 0.5, 0.5]}, "method": {"name": "HSE06 supercell at one k-point, with the atoms held where r²SCAN left them after a search in PBEsol, and corrected for its size", "program": "VASP 6.6.1, with our DFT code for the band gap and the permittivities, and pydefect 0.10.1 for the correction", "known_error": "Only two deep acceptors' levels were checked, which were 0.06 and 0.13 eV deeper than measured."}, "notes": ["Only the nearest neighbours are listed, so longer bonds may be left out.", "A shallow level's depth isn't the hybrid's own, since the model takes its mass and permittivity from the study in r²SCAN.", "The remaining notes are on the crystal's structure and ground state.", "The gap in r²SCAN is typically 20 to 30% too narrow, by our tests."], "caution": "Some of these results are doubtful; see the notes after them.", "values": {"host_band_gap_eV": 2.21, "stable_charges": [0, -1], "transition_levels": [{"charges": "0/-1", "above_valence_band_eV": 0.12, "below_conduction_band_eV": 2.09, "kind": "shallow acceptor"}]}, "structure": {"cell": {"a": 11.452}, "sites": [["Cd", "4a", 0, 0, 0], ["Zn", "4b", 0.5, 0.5, 0.5], ["Zn", "24g", 0.0007, 0.25, 0.25], ["Se", "16e", 0.3749, 0.3749, 0.3749], ["Se", "16e", 0.8692, 0.8692, 0.8692]], "relaxed_in": "r²SCAN", "starting_structure": "an ordered model of a disordered alloy, made by putting other elements into a structure from the Materials Project or the Crystallography Open Database and relaxing it with the learned potential PET-OMat"}, "ground_state": {"method": "r²SCAN", "program": "our DFT code", "energy_above_hull_meV_per_atom": 12, "magnetic_order": "none"}, "notes_on_the_results": {"notes": ["Charges from +1 to −1 were calculated, in a supercell of 64 atoms whose images lie 11.5 Å apart. There, at one mean-value k-point, away from Γ, VASP relaxed nine defect structures with PBEsol, and then, with r²SCAN, the best at each charge that the defect held. A relaxation stops, often at its first step in the second functional, once it is predicted to gain under 4 meV more in the first or 8 meV in the second, and that gain is counted. One that runs out of steps may have up to 50 meV left. The size correction (after Kumagai and Oba) uses a static permittivity of 9.6. Of two sites it is on the one that is lowest at a charge of −1, by 0.07 eV in PBEsol. Its other charges were started only there, and on another site its levels may differ.", "VASP then ran HSE06 on three of the defect's structures and on the perfect cell, with the atoms held. Those are the states that were stable in r²SCAN or might become so, and the hybrid hasn't tested any other charge. The valence-band top is the perfect cell's highest level, moved by r²SCAN's step from its k-point to the true top, and the gap of 2.2 eV is HSE06's by our DFT code.", "As the Fermi level rises through the gap, the defect's charge goes from 0 to −1. (0/−1) is shallow: no deeper state of its hole was found, and a hydrogen-like model with a calculated band mass of 0.8 free-electron masses binds it by roughly 0.12 eV. No positive state was found to be stable in the gap (though the crossing (+1/−1) lies only 0.06 eV inside the valence band).", "Counting from the valence-band top, the study from r²SCAN's energies, in the same gap, has (0/−1) shallow, about 0.12 eV from the valence-band top by a hydrogen-like model.", "At a charge of −1, it has 4 Se at 2.51 to 2.54 Å, where Zn had 4 Se at 2.48 Å.", "In HSE06 some of the charge is in a band at a charge of 0, so that state is left out.", "These further numbers aren't settled. A state at a charge of 0 isn't counted, since some of the charge is in a band. If it is counted, then by HSE06's own states, at +1, 0 and −1, (0/−1) lies 0.15 eV above the valence-band top. The energy of so spread a hole depends on the cell. At its one k-point, the perfect crystal's highest filled level lies 0.12 eV below the valence-band top, and the hole gains up to 0.09 eV by exchange with itself."]}, "run_times": {"this_property": ["Our DFT code, r²SCAN single point (16 atoms, 3×3×3 k-mesh): 6 s on 4 vCPUs (AMD EPYC).", "Our DFT code, HSE06 single point (16 atoms, 3×3×3 k-mesh): 28 s on 16 vCPUs (AMD EPYC).", "Our DFT code, r²SCAN single point with band energies (16 atoms, 4×4×4 k-mesh, bands at 4 k-points): 8 s on 4 vCPUs (AMD EPYC).", "Our DFT code, r²SCAN DFPT Γ-point phonons, permittivity and Born charges with their ground state (16 atoms, 4×4×4 k-mesh, 4×4×4 k-mesh for the density and further k-points of its own for the field's response): 78 s on 16 vCPUs (AMD EPYC).", "pydefect, finite-size charge corrections, 10 runs: 3 to 4 s each on 4 vCPUs (AMD EPYC), summing to 31 s.", "Its runs, timed or not, include those on the perfect crystal, and the semilocal search for the defect's structures."]}}